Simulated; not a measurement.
{"film": "amorphous In–Ga–Zn oxide (In:Ga:Zn = 2:1:3)", "defect": "an oxygen vacancy", "method": "Plane-wave PAW DFT in VASP 6.6.1, with the potentials In_d, Ga_d_GW, Zn, O and H, at 450 eV, in a periodic amorphous cell of about 72 metal atoms, made self-consistent at the one k-point (¼, ¼, ¼). Each run begins with a rough one in PBEsol, which in a charged cell gives a BRMIX warning, as it starts from neutral atoms. Every run is a single point at a structure that r²SCAN relaxed in our DFT code, in a cell that a learned potential had quenched. A defect's structure is a minimum from a search about one site. It needn't be the lowest there, nor its charge the stable one. The cell has one defect for about 100 O, and a uniform background cancels any charge. Its O are matched to the perfect film's by the least movement, which also names any vacant site, and a distance from the defect is from the nearest of that site and its H. The O K edge is the absorption of X-rays by one O's 1s electron, in the dipole approximation, as the mean of three polarisations. The cell is made self-consistent, without spin, with a whole 1s electron or half of one taken from that O and from the cell, in the meta-GGA r²SCAN or LAK. With that density held, the empty levels are found at four special k-points. A line's energy is its level, plus the cost in total energy of the whole hole in the same functional, plus one constant for each method, which puts crystalline ZnO's highest peak at 537.6 eV, the median of seven published spectra, which span 1.1 eV. Lines are Gaussians, 1 eV wide at half height, and there are no vibrations or excitations of a second electron. Everything is for 528 to 548 eV. The edge is where the cross-section first reaches 0.25 Mb, the mean energy is weighted by it, and a peak is a maximum that stands out by 3% of the highest. An initial-state shift is the depth of r²SCAN's 1s level with no hole, less the mean in the perfect cell. For that, the levels of the half of the atoms that lie furthest from the defect are aligned with the perfect cell's. The O is the hydroxyl's, or at a vacancy the one within 4 Å whose level the vacancy changes most, up or down. It's compared with the O at the same site of the perfect film. A film's spectrum would be the mean over all its O. The initial-state shifts aren't corrected for the charged defect's periodic images or background. In, Ga and Zn count as bonded to O within 2.65, 2.35 and 2.5 Å, and to H within 2.45, 2.2 and 2.25, and H to O within 1.3.", "film's_making": "The film is modelled by 7 cubic, periodic and stoichiometric cells of 162 atoms, with no surface and no hydrogen of their own. A learned potential cooled each from a melt, at 10 K/ps from 1,900 to 700 K, at no pressure. 3 more of this film's cells were dropped for beginning to crystallise. r²SCAN relaxed the cells to zero pressure, though a cube keeps a shear stress of about 1 GPa, and aged them: it put a vacancy (neutral, and +2) or a proton at each O, or a hydride beside each metal atom, relaxed, undid that and relaxed again, and kept any form that was over 0.04 eV lower with no O–O or metal–metal bond. A wider search can still find lower ones. A sputtered or ALD film isn't made so, and its structure may differ.", "known_errors": "At three sites in r²SCAN with a whole hole, a 3×3×3 mesh in place of the four k-points changed the cross-section by 1% on average, and moved the edge and peaks by at most 0.1 eV, though a faint peak can come or go. No larger cell was tried, and no second code has repeated a spectrum.", "lab_check": "Six measured peaks of crystalline β-Ga₂O₃, In₂O₃ and Mg(OH)₂ were compared with our nearest ones. On the scale that we had fixed beforehand, from the highest peaks of ZnO and MgO, r²SCAN's with a whole hole were 1.0 eV off on average, or 30% of the peaks' spacing, which misses our bar of 15%. That matched different peaks of MgO, so after seeing the spectra we set the scale here on ZnO alone. On it the miss is 0.5 eV (15%) with a whole hole in either functional, which is no fresh test. Half a hole does as well on the oxides, but gives no separate first peak in the hydroxide. The heights weren't checked, and we found no measured spectrum of a film like these or of a defect.", "series": "O K edges: oxygen vacancies in amorphous In–Ga–Zn oxide (In:Ga:Zn = 2:1:3)", "cell": {"name": "cell 1, site 117", "atoms_with_no_defect": "In24 Ga12 Zn36 O90", "side_Å": 12.56, "film's_density_g/cm³": 6.06}, "charge": "+2", "metals_about_the_vacant_site_in_the_perfect_film": "In2Zn", "atoms_within_4_Å_of_the_defect_or_described_below,_by_their_numbers_in_this_cell,_xyz_in_Å": "the vacant site: 0.00 0.00 0.00; Zn 48: 1.79 0.54 0.96; In 20: 0.57 -1.35 -1.63; In 18: -1.38 0.15 1.89; O 158: 0.50 0.57 -2.55; O 118: 0.60 0.43 2.59; O 115: 0.73 -2.62 0.03; O 127: 2.53 -0.55 -0.88; O 74: -2.74 0.15 0.14; O 91: -1.28 2.17 1.23; O 97: 1.74 2.28 0.15; O 106: -1.50 -1.89 1.93; O 105: -1.60 -1.51 -2.45; In 2: 0.92 2.66 -1.79; Zn 65: -3.00 -1.37 -1.03; O 153: 3.05 -0.70 1.63; Zn 42: 0.39 3.33 1.14; In 21: -2.79 2.14 -0.59; In 7: -1.05 -3.47 0.67; O 107: -1.20 3.31 -1.42; O 154: -2.61 1.42 -2.63", "O": "atom 118", "is": "the most changed O within 4 Å", "neighbours_(and_how_many_O_each_metal_has)": "Zn at 2.02 Å (4 O), Zn at 2.04 Å (4 O), In at 2.12 Å (5 O), Zn at 2.21 Å (5 O)", "from_the_defect_Å": 2.69, "in_the_perfect_film": "Zn at 2.01 Å (4 O), Zn at 2.09 Å (5 O), In at 2.16 Å (6 O), In at 2.30 Å (6 O)", "moved_from_there_Å": 0.67, "initial-state_shift_in_r²SCAN_eV": 0.33, "of_which_the_change_from_the_perfect_film_eV": 0.57, "absorption_in_the_perfect_film": {"cross-section_in_Mb_at_every_0.5_eV_from_528_eV": {"r²SCAN, whole hole": "0.00 0.00 0.00 0.00 0.01 0.03 0.08 0.17 0.31 0.52 0.79 1.17 1.44 1.29 0.92 0.59 0.45 0.49 0.63 0.73 0.71 0.70 0.69 0.67 0.59 0.48 0.42 0.37 0.32 0.29 0.30 0.29 0.28 0.27 0.26 0.25 0.26 0.27 0.28 0.30 0.33", "r²SCAN, half a hole": "0.00 0.00 0.00 0.01 0.03 0.07 0.13 0.22 0.33 0.46 0.72 1.19 1.54 1.46 1.06 0.70 0.60 0.68 0.81 0.81 0.83 0.89 0.92 0.91 0.78 0.67 0.56 0.46 0.39 0.37 0.37 0.34 0.32 0.32 0.29 0.29 0.30 0.30 0.32 0.34 0.37", "LAK, whole hole": "0.00 0.00 0.00 0.00 0.01 0.03 0.08 0.18 0.33 0.55 0.82 1.19 1.44 1.26 0.86 0.55 0.43 0.47 0.60 0.69 0.67 0.66 0.65 0.63 0.57 0.47 0.41 0.37 0.31 0.29 0.29 0.29 0.28 0.27 0.26 0.24 0.25 0.27 0.28 0.30 0.33"}, "peaks_in_eV_(and_Mb)": {"r²SCAN, whole hole": "534.0 (1.44), 537.6 (0.73)", "r²SCAN, half a hole": "534.1 (1.56), 539.2 (0.93)", "LAK, whole hole": "534.0 (1.44), 537.5 (0.69)"}, "edge_eV": {"r²SCAN, whole hole": 531.81, "r²SCAN, half a hole": 531.64, "LAK, whole hole": 531.76}, "mean_energy_eV": {"r²SCAN, whole hole": 537.91, "r²SCAN, half a hole": 538.05, "LAK, whole hole": 537.87}}, "absorption_with_the_defect": {"cross-section_in_Mb_at_every_0.5_eV_from_528_eV": {"r²SCAN, whole hole": "0.00 0.00 0.00 0.00 0.02 0.08 0.18 0.33 0.50 0.73 0.92 1.04 1.07 0.96 0.79 0.65 0.53 0.50 0.51 0.51 0.51 0.50 0.52 0.58 0.59 0.58 0.57 0.53 0.50 0.48 0.44 0.40 0.40 0.40 0.39 0.38 0.37 0.41 0.42 0.41 0.41", "r²SCAN, half a hole": "0.00 0.00 0.00 0.01 0.05 0.14 0.26 0.37 0.56 0.76 0.93 1.10 1.15 1.12 1.03 0.82 0.68 0.65 0.62 0.60 0.58 0.57 0.64 0.70 0.71 0.70 0.68 0.65 0.64 0.59 0.54 0.52 0.49 0.44 0.42 0.41 0.44 0.47 0.48 0.49 0.51", "LAK, whole hole": "0.00 0.00 0.00 0.00 0.03 0.11 0.21 0.36 0.52 0.75 0.94 1.03 1.04 0.92 0.74 0.61 0.49 0.47 0.48 0.48 0.48 0.47 0.50 0.56 0.57 0.56 0.54 0.50 0.48 0.47 0.44 0.41 0.41 0.41 0.39 0.38 0.37 0.40 0.41 0.40 0.40"}, "peaks_in_eV_(and_Mb)": {"r²SCAN, whole hole": "533.9 (1.08), 539.8 (0.60)", "r²SCAN, half a hole": "533.9 (1.16), 539.9 (0.71)", "LAK, whole hole": "533.8 (1.05), 539.8 (0.57)"}, "edge_eV": {"r²SCAN, whole hole": 531.25, "r²SCAN, half a hole": 530.97, "LAK, whole hole": 531.13}, "mean_energy_eV": {"r²SCAN, whole hole": 538.46, "r²SCAN, half a hole": 538.51, "LAK, whole hole": 538.42}}, "change_from_the_perfect_film_eV": {"edge": {"r²SCAN, whole hole": -0.56, "r²SCAN, half a hole": -0.67, "LAK, whole hole": -0.63}, "mean energy": {"r²SCAN, whole hole": 0.55, "r²SCAN, half a hole": 0.46, "LAK, whole hole": 0.55}}, "run_times": ["r²SCAN ground state, with core levels and field gradients, in VASP, 2 runs (161 to 162 atoms): 453 to 709 s each on 16 vCPUs (AMD EPYC).", "r²SCAN single point with a core hole, and its absorption at that density, in VASP, 2 runs (161 to 162 atoms): 1,496 to 1,538 s each on 16 vCPUs (AMD EPYC).", "r²SCAN single point with half a core hole, and its absorption at that density, in VASP, 2 runs (161 to 162 atoms): 1,974 to 2,151 s each on 16 vCPUs (AMD EPYC).", "LAK single point with a core hole, and its absorption at that density, in VASP, 2 runs (161 to 162 atoms): 1,795 to 2,072 s each on 16 vCPUs (AMD EPYC, Intel Xeon).", "LAK ground state, with core levels and field gradients, in VASP, 2 runs (161 to 162 atoms): 512 to 606 s each on 16 vCPUs (AMD EPYC)."]}